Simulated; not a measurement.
{"formula": "Cs2SO4", "space_group": "Pnma", "property": "orbital make-up of the electronic states", "method": {"name": "r²SCAN, with Löwdin's projections of the states", "program": "our DFT code", "known_error": "In our tests on 61 crystals, our DFT code and VASP agreed within 0.05 eV on a centre and 1 point on a share nine times in ten, but another choice of orbitals often changes a share by 10 to 60% of itself, and typically moves a centre by 0.1 eV, or by 0.3 for an early metal's d and 0.7 for a metal's p."}, "notes": ["Our DFT code projects the states on free atoms' orbitals, made orthogonal by Löwdin's method, and our own script averages over energy, so counts and shares are approximate.", "A shell's centre is the mean energy of the middle 80% of its filled states, over all its element's atoms, and its marks are the means around their 10% and 90% points. Its count includes its share of the bonds, so a formally empty shell has one too.", "What a shell has below the lowest energy that is counted, as in the 2s bands of N, O and F, is left out, so its count can be short.", "Energies are from the valence-band top, and states are counted down to −12 eV, or −17 for Cs 5p. A shell may have gaps between its marks, so its centre is a mean and needn't be a level. Weight in a distant band can pull a mark far out, and the centre too.", "The shares of the highest filled and the lowest empty state are means over any states that are degenerate with them. Those within 0.3 eV can differ, since a flatter band nearby can outweigh that state.", "The empty d shell of Cs isn't projected on, so the other atoms' shares take in part of that weight.", "These states are calculated without spin–orbit coupling, which would split Cs 5p.", "The remaining notes are on the crystal's structure and ground state.", "The gap in r²SCAN is typically 20 to 30% too narrow, by our tests."], "caution": "Some of these results are doubtful; see the notes after them.", "structure": {"cell": {"a": 8.279, "b": 6.259, "c": 10.962}, "sites": [["Cs", "4c", 0.0121, 0.25, 0.1982], ["Cs", "4c", 0.3264, 0.25, 0.9086], ["S", "4c", 0.2587, 0.25, 0.5828], ["O", "4c", 0.2026, 0.25, 0.4536], ["O", "4c", 0.4376, 0.25, 0.5881], ["O", "8d", 0.1949, 0.056, 0.6448]], "relaxed_in": "r²SCAN", "starting_structure": "a measured one from the Crystallography Open Database"}, "values": {"filled_shells": {"Cs 5p": {"electrons_per_atom": 6.0, "centre_eV": -6.19, "lower_mark_eV": -6.8, "upper_mark_eV": -5.1}, "S 3p": {"electrons_per_atom": 1.2, "centre_eV": -5.52, "lower_mark_eV": -6.6, "upper_mark_eV": -4.1}, "O 2p": {"electrons_per_atom": 5.0, "centre_eV": -2.29, "lower_mark_eV": -6.2, "upper_mark_eV": -0.1}}, "shares_within_0.3_eV_of_the_valence_band_top_percent": {"O 2p": 98, "the rest": 2}, "shares_within_0.3_eV_of_the_conduction_band_bottom_percent": {"O 2p": 2, "the rest": 98}, "shares_of_the_highest_filled_state_percent": {"O 2p": 98, "the rest": 2}, "shares_of_the_lowest_empty_state_percent": {"O 2p": 1, "the rest": 98}}, "ground_state": {"method": "r²SCAN", "program": "our DFT code", "energy_above_hull_meV_per_atom": 0, "magnetic_order": "none"}, "notes_on_the_results": {"notes": ["The highest energy at which Cs 5p holds most of the states is −5.81 eV, and the next band begins 0.20 eV above that.", "The rest of the states lies in shells that aren't named, such as most elements' outer s, or in no orbital, as between the atoms. At the conduction-band bottom it is so large that the named shells are a poor description. Most metals' empty p shells aren't projected on, so their neighbours' counts and shares take in part of that weight.", "The remaining notes are on the crystal's structure and ground state.", "Learned potentials relaxed some other structures of this formula and put them higher, and DFT didn't calculate them, so one may still be lower."]}, "run_times": {"this_property": ["Our DFT code, r²SCAN single point with density of states (28 atoms, 36 k-points, 315-point k-mesh for the density of states): 39 s on 16 vCPUs (AMD EPYC)."]}}